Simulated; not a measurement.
{"formula": "SrMg3Sn2", "space_group": "C2/m", "property": "electric field gradients and quadrupole couplings", "method": {"name": "r²SCAN", "program": "dft", "known_error": "In our tests on 74 crystals, 83 quadrupole couplings of various elements lay typically 10% from the measured ones, and within 25% four times in five, though small ones can be far off."}, "notes": ["The gradients are for atoms at rest. Vzz is the tensor's principal value of largest size. A coupling is the size of eQVzz/h, for the isotope's tabulated quadrupole moment Q (Stone, IAEA, INDC(NDS)-0833, 2021). A site's number counts its element's sites in the structure's order.", "Spin–orbit coupling is left out, which can move the gradients at and beside Sn. In our tests it moved some heavy elements' by next to nothing, and Bi's in Bi₂Se₃ by over half."], "caution": "Some of these results are doubtful; see the notes after them.", "structure": {"cell": {"a": 18.131, "b": 4.645, "c": 8.779, "beta": 116.81}, "sites": [["Sr", "4i", 0.1422, 0, 0.0571], ["Mg", "4i", 0.0468, 0, 0.3879], ["Mg", "4i", 0.3161, 0, 0.5473], ["Mg", "4i", 0.4058, 0, 0.3304], ["Sn", "4i", 0.2051, 0, 0.7046], ["Sn", "4i", 0.4863, 0, 0.8231]], "relaxed_in": "r²SCAN", "starting_structure": "a calculated one from the Alexandria database"}, "values": {"sites": {"Sr": {"Vzz_1e21_V_per_m2": 3.03, "asymmetry": 0.19, "isotope": "87Sr", "quadrupole_coupling_size_MHz": 22.3, "highest_NQR_line_MHz": 3.71}, "Mg1": {"Vzz_1e21_V_per_m2": 1.13, "asymmetry": 0.2, "Vzz_axis": "along a", "isotope": "25Mg", "quadrupole_coupling_size_MHz": 5.41, "highest_NQR_line_MHz": 1.61}, "Mg2": {"Vzz_1e21_V_per_m2": -0.57, "asymmetry": 0.72, "Vzz_axis": "towards a neighbouring Sn", "isotope": "25Mg", "quadrupole_coupling_size_MHz": 2.73, "highest_NQR_line_MHz": 0.756}, "Mg3": {"Vzz_1e21_V_per_m2": -0.81, "asymmetry": 0.89, "Vzz_axis": "towards a neighbouring Sn", "isotope": "25Mg", "quadrupole_coupling_size_MHz": 3.89, "highest_NQR_line_MHz": 1.05}, "Sn1": {"Vzz_1e21_V_per_m2": 3.52, "asymmetry": 0.39}, "Sn2": {"Vzz_1e21_V_per_m2": 16.8, "asymmetry": 0.22}}}, "ground_state": {"method": "r²SCAN", "program": "dft", "energy_above_hull_meV_per_atom": 51, "magnetic_order": "none"}, "notes_on_the_results": {"notes": ["At Sr, Sn1 and Sn2, a coarser mesh of k-points may change the gradient by up to a quarter, or by 0.04 × 10²¹ V/m² where it is small.", "Where the asymmetry is near 1, Vzz's sign and axis say little.", "The remaining notes are on the crystal's structure and ground state.", "Another structure of this formula, one from Alexandria in space group C2/m too but with its atoms arranged differently, lies 16 meV per atom below the crystal."]}, "run_times": {"this_property": ["r²SCAN single point with electric field gradients, 2 runs (12 atoms): 11 s (288 k-points) and 21 s (648 k-points) on 16 vCPUs (AMD EPYC)."]}}